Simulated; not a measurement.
{"formula": "Sb2Te3", "space_group": "P-3m1", "property": "one free layer's structure and bands, and the energy to peel it off the crystal", "method": {"name": "r²SCAN+rVV10, with HSE06 for the gap that is marked so", "program": "dft", "known_error": "In our tests its exfoliation energies lay within the wide scatter of measurements for three crystals and 35% under the one measurement for a fourth, the gaps of 11 monolayers were on average a fifth narrower than tunnelling spectra give on a substrate (which itself narrows them), and the ionisation energies of three dichalcogenides were within 0.15 eV of the usual values on a substrate, so that with the narrow gaps their affinities came out 0.4 to 0.6 eV too large, while wide-gap BN's ionisation energy was 1.5 eV too small. Those tests were all without HSE06."}, "notes": ["Here k is in the reciprocal vectors of the layer's cell.", "The layer's other figures leave out spin–orbit coupling.", "The shortest contact between the crystal's layers is Te–Te.", "The layer was relaxed with about 14 Å of vacuum between its images, keeping its symmetry, and wasn't tested for distortions or unstable vibrations. Its cell is converged to about 0.3% by its stress, with any steps made between relaxations in fixed cells.", "The space group and the ground state are the bulk crystal's, as are the sizes of the errors in the later notes, though their warnings about the method hold for the layer too.", "The remaining notes are on the crystal's structure and ground state.", "Without spin–orbit coupling, a narrow gap in r²SCAN+rVV10 of a compound of Sb, Te, Hg or Tl can be too wide as well as too narrow.", "With spin–orbit coupling a gap in r²SCAN+rVV10 is usually too narrow, so it needn't be nearer the real one than the gap without."], "caution": "Some of these results are doubtful; see the notes after them.", "structure": {"free_layer": {"layer_group_in_its_standard_setting": "p-3m1", "cell": {"a": 4.267, "b": 4.267, "gamma": 120.0}, "columns": ["element", "x", "y", "height_Å"], "atoms": [["Sb", 0.3333, 0.6667, -1.988], ["Sb", 0.6667, 0.3333, 1.988], ["Te", 0.6667, 0.3333, -3.684], ["Te", 0.0, 0.0, 0.0], ["Te", 0.3333, 0.6667, 3.684]], "relaxed_in": "r²SCAN+rVV10"}, "bulk_crystal": {"cell": {"a": 4.267, "c": 10.584}, "sites": [["Sb", "2d", "1/3", "2/3", 0.1876], ["Te", "1a", 0, 0, 0], ["Te", "2d", "1/3", "2/3", 0.6514]], "relaxed_in": "r²SCAN+rVV10", "starting_structure": "a calculated one from the Open Quantum Materials Database"}}, "values": {"exfoliation_energy_meV_per_Å2": 18.9, "exfoliation_energy_meV_per_atom": 60, "exfoliation_energy_from_a_better_stacking_meV_per_Å2": 20.5, "layer_band_gap_eV": 0.9, "layer_gap_is_direct": null, "layer_least_direct_gap_eV": 0.94, "layer_least_direct_gap_at": "a point 0.1 of the way from Γ to M", "layer_band_gap_hse06_eV": 1.08, "layer_band_gap_with_spin_orbit_eV": 0.54, "layer_ionisation_energy_eV": 5.1, "layer_electron_affinity_eV": 4.2, "layer_magnetic_order": "none", "layer_thickness_between_outermost_nuclei_Å": 7.37, "layer_strain_when_freed_percent": 0.0, "layer_spacing_in_the_crystal_Å": 10.58, "shortest_contact_between_layers_Å": 4.04}, "ground_state": {"method": "r²SCAN+rVV10", "program": "dft", "energy_above_hull_meV_per_atom": 0, "magnetic_order": "none"}, "notes_on_the_results": {"notes": ["By an estimate from runs of rigid layers, the crystal would gain 1.6 meV/Å² by sliding its layers to another stacking.", "The layer's gap comes out indirect, with its valence top at a point near k = (0.18, 0.05) and its conduction bottom at Γ, but by under 0.1 eV, too little for the method to settle.", "In HSE06, by the DFT code, at the same positions and without spin–orbit coupling, the layer's gap is 1.08 eV, direct or nearly so. The crystal's gap in HSE06 is 0.56 eV.", "In the DFT code's r²SCAN+rVV10, the layer's gap is 0.54 eV with spin–orbit coupling and 0.90 eV without."]}, "run_times": {"this_property": ["r²SCAN+rVV10 single point, 8 runs (5 atoms): from 6 s (64 k-points, cell with vacuum) to 14 s (256 k-points) on 4 vCPUs (AMD EPYC), summing to 70 s.", "r²SCAN+rVV10 relaxation in a fixed cell, 2 runs (5 atoms, 64 k-points, cell with vacuum): 8 s (5 steps) and 10 s (4 steps) on 4 vCPUs (AMD EPYC).", "r²SCAN+rVV10 single point with band energies, 12 runs (5 atoms, 64 k-points, cell with vacuum): from 6 s (bands at 22 k-points) to 16 s (bands at 72 k-points) on 4 vCPUs (AMD EPYC), summing to 1.8 min.", "HSE06 single point with band energies, 2 runs (5 atoms): 15 s (144 k-points, bands at 5 k-points) and 32 s (98 k-points, bands at 6 k-points, cell with vacuum) on 16 vCPUs (AMD EPYC).", "r²SCAN+rVV10+SOC single point with band energies, 2 runs (5 atoms, 36 k-points, cell with vacuum): 6 s (bands at 10 k-points) and 10 s (with a search for the band edges over many further k-points) on 16 vCPUs (AMD EPYC).", "Together these used 30 vCPU-minutes."]}}